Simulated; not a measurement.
{"formula": "ZnTa2O6", "space_group": "Pbcn", "property": "Seebeck coefficient against doping and temperature", "of": {"carriers": "holes"}, "method": {"name": "Boltzmann equation at a constant relaxation time, on r²SCAN's bands with spin–orbit coupling", "program": "The DFT code and BoltzTraP2 26.3.1", "known_error": "In our only tests with gaps over 1 eV in r²SCAN, on three oxides and TiCoSb, whose gaps reach 2.2 eV, it fell short of all 14 measured coefficients, typically by a third. Our checks add no k-points between the lines that a note describes, so a value can occasionally be off by several times what they show, above all where many bands cross near an edge, as in a supercell."}, "notes": ["Each mass is that of one parabolic band with as many holes and the same conductivity or Seebeck coefficient.", "The values without an axis are for grains of all orientations side by side.", "While one sign of carrier conducts, the coefficient depends on how the relaxation time changes with energy, and not on its length. The second set of values has scattering in proportion to the density of states, which in doped crystals missed measurements by more, nearly always falling short, and sometimes had the wrong sign.", "Doping only moves the Fermi level in the static crystal's bands, which is crude at 10²¹ per cm³. Phonon drag and polarons are left out, and whether the crystal can be so doped or so heated isn't calculated.", "The remaining notes are on the crystal's structure and ground state.", "In a wide-gap oxide of Ti, V, Nb, Ta, Mo or W, the gap in r²SCAN is typically 0 to 15% below the measured edge of absorption, by our tests."], "caution": "Some of these results are doubtful; see the notes after them.", "structure": {"cell": {"a": 4.707, "b": 17.119, "c": 5.059}, "sites": [["Zn", "4c", 0, 0.1022, 0.25], ["Ta", "4c", 0, 0.444, 0.25], ["Ta", "4c", 0, 0.7802, 0.25], ["O", "8d", 0.2187, 0.4646, 0.5719], ["O", "8d", 0.2299, 0.1286, 0.5987], ["O", "8d", 0.239, 0.2106, 0.0738]], "relaxed_in": "r²SCAN", "starting_structure": "a measured one from the Crystallography Open Database"}, "values": {"net_doping_per_cm3": [1e+18, 1e+19, 1e+20, 1e+21], "seebeck_coefficient_microvolt_per_K": {"300 K": [652, 454, 261, 109], "600 K": [757, 559, 362, 175], "900 K": [809, 610, 412, 219]}, "seebeck_coefficient_with_scattering_by_density_of_states_microvolt_per_K": {"300 K": [592, 394, 199, 24], "600 K": [687, 488, 291, 102], "900 K": [744, 546, 348, 154]}, "seebeck_coefficient_by_axis_microvolt_per_K": {"a": {"300 K": [650, 452, 258, 96], "600 K": [745, 547, 349, 161], "900 K": [794, 595, 397, 202]}, "b": {"300 K": [600, 402, 208, 79], "600 K": [737, 539, 344, null], "900 K": [null, null, null, null]}, "c": {"300 K": [697, 500, 307, 146], "600 K": [792, 594, 396, 204], "900 K": [834, 636, 437, 241]}}, "conductivity_over_relaxation_time_1e18_per_ohm_m_s": {"300 K": [0.011, 0.11, 1.1, 7.6], "600 K": [0.0061, 0.06, 0.59, 4.9], "900 K": [0.0039, 0.039, 0.39, 3.5]}, "conductivity_over_relaxation_time_by_axis_1e18_per_ohm_m_s": {"a": {"300 K": [0.022, 0.22, 2.1, 15], "600 K": [0.011, 0.11, 1.1, 8.9], "900 K": [0.0069, 0.068, 0.67, 5.9]}, "b": {"300 K": [0.0048, 0.047, 0.42, 1.9], "600 K": [0.0019, 0.019, 0.18, null], "900 K": [null, null, null, null]}, "c": {"300 K": [0.0065, 0.065, 0.65, 6.3], "600 K": [0.005, 0.05, 0.5, 4.6], "900 K": [0.0037, 0.037, 0.37, 3.5]}}, "fermi_level_below_the_valence_band_top_eV": {"300 K": [-0.14, -0.08, -0.01, 0.07], "600 K": [-0.35, -0.23, -0.11, 0.02], "900 K": [-0.58, -0.41, -0.23, -0.04]}, "conductivity_mass_in_electron_masses": {"300 K": [2.5, 2.6, 2.7, 3.7], "600 K": [4.7, 4.7, 4.8, 5.7], "900 K": [7.2, 7.2, 7.3, 8.1]}, "seebeck_mass_in_electron_masses": {"300 K": [3.4, 3.4, 3.5, 4.0], "600 K": [3.9, 3.9, 3.9, 3.9], "900 K": [3.8, 3.8, 3.8, 3.8]}, "highest_power_factor_over_relaxation_time_1e10_W_per_m_K2_s": {"300 K": 9.6, "600 K": 15, "900 K": 17}, "doping_at_that_power_factor_per_cm3": {"300 K": 5e+20, "600 K": 9e+20, "900 K": 1e+21}, "seebeck_coefficient_at_that_power_factor_microvolt_per_K": {"300 K": 146, "600 K": 181, "900 K": 219}, "gap_of_these_bands_eV": 3.43}, "ground_state": {"method": "r²SCAN", "program": "dft", "energy_above_hull_meV_per_atom": 0, "magnetic_order": "none"}, "notes_on_the_results": {"notes": ["The bands have a gap of 3.43 eV, against a gap of 3.53 eV without spin–orbit coupling.", "The sums count the calculated bands' states within 1.2 eV of the band edges, with BoltzTraP2's limit on the Fermi function's argument (fd._FD_XMAX) set to 60. For the second set, our script finds the mean squared velocity at each energy in bins of 0.005 meV, on up to eight randomly shifted k-meshes.", "BoltzTraP2 interpolated the bands from 414 k-points that symmetry leaves distinct, and misses further points near the edges by about 2 meV. The crystal's lattice planes lie up to 17.1 Å apart, so each k-point near a band edge was put on a line of 16 across the zone, at right angles to those planes. As a check, the sums were repeated with lines of half as many, and with a Fourier series that is smoother from one line to the next, each time with other random shifts. That changes the given tables of Seebeck coefficients and conductivities by 4% or less, with a coefficient's size taken as at least 86 μV/K and at most 500. Any that it changes by over 5%, or doesn't give, is null, as is an axis's coefficient wherever its conductivity is. So is any mass or power factor that rests on one, or itself changes by over 10%, or whose best doping isn't settled.", "The highest power factor is sought among the dopings of 10¹⁷ to 10²¹ per cm³ that give the coefficient the carriers' own sign, and leave the Fermi level within 0.5 eV of the gap. At 900 K it is still rising at one of those limits."]}, "run_times": {"this_property": ["r²SCAN+SOC single point with band energies, 6 runs (36 atoms, 24 k-points): from 38 s (bands at 32 k-points) to 4.0 min (bands at 103 k-points) on 16 vCPUs, summing to 9.7 min.", "BoltzTraP2, band interpolation and Boltzmann transport, 3 runs (36 atoms, 28 bands): from 24 s (226 irreducible k-points) to 67 s (414 irreducible k-points) on 4 vCPUs (AMD EPYC), summing to 2.6 min.", "Together these used 2.8 vCPU-hours."]}}